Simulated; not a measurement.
{"series": "on amorphous InGaZnO₄ with 6.9 OH per nm²: first InL₃ binds at O–H and loses L as HL; and in this step H₂O replaces the grafted group's L with OH, releasing HL", "what_changes": "the ligand L", "about": "These values are gathered from the members' own records, and the series may have further members that aren't given here. A pair of members is compared in the methods that have both. The methods disagree on it if two put it in opposite orders, each by more than any stated margin, and it's otherwise too close to tell if one is within that margin. Signs are counted likewise. A percentage is null where the mean size is within the margin. Agreement between methods doesn't show that they're right.", "quantities": [{"quantity": "the barrier from the lowest earlier minimum on the surface to the saddle, in eV", "methods_and_checks": ["Plane-wave PAW DFT on slabs in the DFT code, with no zero-point terms. A learned potential proposed the structures, r²SCAN+rVV10 converged them, and any other method is a single point on those. This sort of step missed our check against measurements. Against 4 measured apparent activation energies, of silanes with silica's OH and of water with Al–CH₃, with zero-point terms added, r²SCAN+rVV10 was off by 0.27 eV on average (31% of their mean size), and too low in 2. On the same structures the error was 0.26 eV (30%) in HSE06-D3(BJ), 0.28 eV (33%) in rev-vdW-DF2, 0.48 eV (56%) in RPBE. Of 5 differences over 0.3 eV between those cases, r²SCAN+rVV10 had the right sign in 3, and was off by 0.45 eV (55%) on average. One reference was measured in supercritical CO₂, and one is our slope through two measured rates. No barrier of a metal precursor, or on a nitride, was checked. As a rough test of energies, one molecule's ligand exchanges in r²SCAN+rVV10 released this share of a whole cycle's measured heat, which includes the film's condensation: 72% for Al₂O₃. RPBE has no dispersion term, so can put a state that dispersion binds, as it does a large adsorbed molecule, far too high. The methods' agreement is therefore also counted without it."], "members": [{"member": "Cl", "note": "The path rises with no saddle."}, {"member": "NMe₂", "note": "Its own record lists a doubt. It lies at whichever site of one amorphous patch its own search chose, so a difference from another member can be that of their sites.", "r²SCAN+rVV10": 0.35, "HSE06-D3(BJ)": 0.35, "rev-vdW-DF2": 0.35, "RPBE": 0.18}, {"member": "acac", "note": "Its own record lists a doubt. Its largest rise ends at a product far above its lowest. It lies at whichever site of one amorphous patch its own search chose, so a difference from another member can be that of their sites.", "r²SCAN+rVV10": 1.05, "HSE06-D3(BJ)": 1.07, "rev-vdW-DF2": 1.09, "RPBE": 1.26, "ωB97M-V": 1.08}], "agreement": {"margin": 0.03, "all methods but RPBE": {"on_each_member's_sign": {"agree": 2, "disagree": 0}, "on_each_pair's_order": {"agree": 1, "disagree": 0}}, "all methods": {"on_each_member's_sign": {"agree": 2, "disagree": 0}, "on_each_pair's_order": {"agree": 1, "disagree": 0}}, "HSE06-D3(BJ) against r²SCAN+rVV10": {"on_each_member's_sign": {"agree": 2, "disagree": 0}, "on_each_pair's_order": {"agree": 1, "disagree": 0}, "mean_difference": 0.01, "mean_absolute_difference_as_percent_of_the_mean_size": 1.4, "mean_absolute_difference_in_changes_between_members_as_percent_of_their_mean_size": 2.9}, "rev-vdW-DF2 against r²SCAN+rVV10": {"on_each_member's_sign": {"agree": 2, "disagree": 0}, "on_each_pair's_order": {"agree": 1, "disagree": 0}, "mean_difference": 0.02, "mean_absolute_difference_as_percent_of_the_mean_size": 2.9, "mean_absolute_difference_in_changes_between_members_as_percent_of_their_mean_size": 5.7}, "RPBE against r²SCAN+rVV10": {"on_each_member's_sign": {"agree": 2, "disagree": 0}, "on_each_pair's_order": {"agree": 1, "disagree": 0}, "mean_difference": 0.02, "mean_absolute_difference_as_percent_of_the_mean_size": 27.1, "mean_absolute_difference_in_changes_between_members_as_percent_of_their_mean_size": 54.3}}}, {"quantity": "the largest rise on the whole way from the reactants to the products, any desorption included, in eV", "methods_and_checks": ["Plane-wave PAW DFT on slabs in the DFT code, with no zero-point terms. A learned potential proposed the structures, r²SCAN+rVV10 converged them, and any other method is a single point on those. This sort of step missed our check against measurements. Against 4 measured apparent activation energies, of silanes with silica's OH and of water with Al–CH₃, with zero-point terms added, r²SCAN+rVV10 was off by 0.27 eV on average (31% of their mean size), and too low in 2. On the same structures the error was 0.26 eV (30%) in HSE06-D3(BJ), 0.28 eV (33%) in rev-vdW-DF2, 0.48 eV (56%) in RPBE. Of 5 differences over 0.3 eV between those cases, r²SCAN+rVV10 had the right sign in 3, and was off by 0.45 eV (55%) on average. One reference was measured in supercritical CO₂, and one is our slope through two measured rates. No barrier of a metal precursor, or on a nitride, was checked. As a rough test of energies, one molecule's ligand exchanges in r²SCAN+rVV10 released this share of a whole cycle's measured heat, which includes the film's condensation: 72% for Al₂O₃. RPBE has no dispersion term, so can put a state that dispersion binds, as it does a large adsorbed molecule, far too high. The methods' agreement is therefore also counted without it."], "members": [{"member": "Cl", "note": "No saddle was found. Its own record lists a doubt. Its path starts with a bond already parted, so its barrier may be only a later part's. It lies at whichever site of one amorphous patch its own search chose, so a difference from another member can be that of their sites.", "r²SCAN+rVV10": 1.72, "HSE06-D3(BJ)": 1.71, "rev-vdW-DF2": 1.48, "RPBE": 0.87, "ωB97M-V": 1.65}, {"member": "NMe₂", "note": "Its own record lists a doubt. It lies at whichever site of one amorphous patch its own search chose, so a difference from another member can be that of their sites.", "r²SCAN+rVV10": 1.48, "HSE06-D3(BJ)": 1.37, "rev-vdW-DF2": 1.31, "RPBE": 0.67}, {"member": "acac", "note": "Its own record lists a doubt. Its largest rise ends at a product far above its lowest. It lies at whichever site of one amorphous patch its own search chose, so a difference from another member can be that of their sites.", "r²SCAN+rVV10": 2.25, "HSE06-D3(BJ)": 2.19, "rev-vdW-DF2": 1.97, "RPBE": 1.26, "ωB97M-V": 2.25}], "agreement": {"margin": 0.03, "all methods but RPBE": {"on_each_member's_sign": {"agree": 3, "disagree": 0}, "on_each_pair's_order": {"agree": 3, "disagree": 0}}, "all methods": {"on_each_member's_sign": {"agree": 3, "disagree": 0}, "on_each_pair's_order": {"agree": 3, "disagree": 0}}, "HSE06-D3(BJ) against r²SCAN+rVV10": {"on_each_member's_sign": {"agree": 3, "disagree": 0}, "on_each_pair's_order": {"agree": 3, "disagree": 0}, "mean_difference": -0.06, "mean_absolute_difference_as_percent_of_the_mean_size": 3.3, "mean_absolute_difference_in_changes_between_members_as_percent_of_their_mean_size": 13.0}, "rev-vdW-DF2 against r²SCAN+rVV10": {"on_each_member's_sign": {"agree": 3, "disagree": 0}, "on_each_pair's_order": {"agree": 3, "disagree": 0}, "mean_difference": -0.23, "mean_absolute_difference_as_percent_of_the_mean_size": 12.7, "mean_absolute_difference_in_changes_between_members_as_percent_of_their_mean_size": 14.3}, "ωB97M-V against r²SCAN+rVV10": {"on_each_member's_sign": {"agree": 2, "disagree": 0}, "on_each_pair's_order": {"agree": 1, "disagree": 0}, "mean_difference": -0.035, "mean_absolute_difference_as_percent_of_the_mean_size": 1.8, "mean_absolute_difference_in_changes_between_members_as_percent_of_their_mean_size": 13.2}, "RPBE against r²SCAN+rVV10": {"on_each_member's_sign": {"agree": 3, "disagree": 0}, "on_each_pair's_order": {"agree": 3, "disagree": 0}, "mean_difference": -0.883, "mean_absolute_difference_as_percent_of_the_mean_size": 48.6, "mean_absolute_difference_in_changes_between_members_as_percent_of_their_mean_size": 23.4}}}, {"quantity": "the saddle's energy from the gas, in eV", "methods_and_checks": ["Plane-wave PAW DFT on slabs in the DFT code, with no zero-point terms. A learned potential proposed the structures, r²SCAN+rVV10 converged them, and any other method is a single point on those. This sort of step missed our check against measurements. Against 4 measured apparent activation energies, of silanes with silica's OH and of water with Al–CH₃, with zero-point terms added, r²SCAN+rVV10 was off by 0.27 eV on average (31% of their mean size), and too low in 2. On the same structures the error was 0.26 eV (30%) in HSE06-D3(BJ), 0.28 eV (33%) in rev-vdW-DF2, 0.48 eV (56%) in RPBE. Of 5 differences over 0.3 eV between those cases, r²SCAN+rVV10 had the right sign in 3, and was off by 0.45 eV (55%) on average. One reference was measured in supercritical CO₂, and one is our slope through two measured rates. No barrier of a metal precursor, or on a nitride, was checked. As a rough test of energies, one molecule's ligand exchanges in r²SCAN+rVV10 released this share of a whole cycle's measured heat, which includes the film's condensation: 72% for Al₂O₃. RPBE has no dispersion term, so can put a state that dispersion binds, as it does a large adsorbed molecule, far too high. The methods' agreement is therefore also counted without it."], "members": [{"member": "Cl", "note": "The path rises with no saddle."}, {"member": "NMe₂", "note": "Its own record lists a doubt. It lies at whichever site of one amorphous patch its own search chose, so a difference from another member can be that of their sites.", "r²SCAN+rVV10": -0.37, "HSE06-D3(BJ)": -0.31, "rev-vdW-DF2": -0.29, "RPBE": -0.1}, {"member": "acac", "note": "Its own record lists a doubt. Its largest rise ends at a product far above its lowest. It lies at whichever site of one amorphous patch its own search chose, so a difference from another member can be that of their sites.", "r²SCAN+rVV10": 0.1, "HSE06-D3(BJ)": 0.13, "rev-vdW-DF2": 0.19, "RPBE": 0.61, "ωB97M-V": 0.16}], "agreement": {"margin": 0.03, "all methods but RPBE": {"on_each_member's_sign": {"agree": 2, "disagree": 0}, "on_each_pair's_order": {"agree": 1, "disagree": 0}}, "all methods": {"on_each_member's_sign": {"agree": 2, "disagree": 0}, "on_each_pair's_order": {"agree": 1, "disagree": 0}}, "HSE06-D3(BJ) against r²SCAN+rVV10": {"on_each_member's_sign": {"agree": 2, "disagree": 0}, "on_each_pair's_order": {"agree": 1, "disagree": 0}, "mean_difference": 0.045, "mean_absolute_difference_as_percent_of_the_mean_size": 19.1, "mean_absolute_difference_in_changes_between_members_as_percent_of_their_mean_size": 6.4}, "rev-vdW-DF2 against r²SCAN+rVV10": {"on_each_member's_sign": {"agree": 2, "disagree": 0}, "on_each_pair's_order": {"agree": 1, "disagree": 0}, "mean_difference": 0.085, "mean_absolute_difference_as_percent_of_the_mean_size": 36.2, "mean_absolute_difference_in_changes_between_members_as_percent_of_their_mean_size": 2.1}, "RPBE against r²SCAN+rVV10": {"on_each_member's_sign": {"agree": 2, "disagree": 0}, "on_each_pair's_order": {"agree": 1, "disagree": 0}, "mean_difference": 0.39, "mean_absolute_difference_as_percent_of_the_mean_size": 166.0, "mean_absolute_difference_in_changes_between_members_as_percent_of_their_mean_size": 51.1}}}, {"quantity": "the adsorption energy, in eV", "methods_and_checks": ["Plane-wave PAW DFT on slabs in the DFT code, with no zero-point terms. A learned potential proposed the structures, r²SCAN+rVV10 converged them, and any other method is a single point on those. This sort of step missed our check against measurements. Against 4 measured apparent activation energies, of silanes with silica's OH and of water with Al–CH₃, with zero-point terms added, r²SCAN+rVV10 was off by 0.27 eV on average (31% of their mean size), and too low in 2. On the same structures the error was 0.26 eV (30%) in HSE06-D3(BJ), 0.28 eV (33%) in rev-vdW-DF2, 0.48 eV (56%) in RPBE. Of 5 differences over 0.3 eV between those cases, r²SCAN+rVV10 had the right sign in 3, and was off by 0.45 eV (55%) on average. One reference was measured in supercritical CO₂, and one is our slope through two measured rates. No barrier of a metal precursor, or on a nitride, was checked. As a rough test of energies, one molecule's ligand exchanges in r²SCAN+rVV10 released this share of a whole cycle's measured heat, which includes the film's condensation: 72% for Al₂O₃. RPBE has no dispersion term, so can put a state that dispersion binds, as it does a large adsorbed molecule, far too high. The methods' agreement is therefore also counted without it."], "members": [{"member": "Cl", "note": "Its own record lists a doubt. Its path starts with a bond already parted, so its barrier may be only a later part's. It lies at whichever site of one amorphous patch its own search chose, so a difference from another member can be that of their sites.", "r²SCAN+rVV10": -1.15, "HSE06-D3(BJ)": -1.03, "rev-vdW-DF2": -0.97, "RPBE": -0.49, "ωB97M-V": -1.03}, {"member": "NMe₂", "note": "Its own record lists a doubt. It lies at whichever site of one amorphous patch its own search chose, so a difference from another member can be that of their sites.", "r²SCAN+rVV10": -0.72, "HSE06-D3(BJ)": -0.67, "rev-vdW-DF2": -0.64, "RPBE": -0.28}, {"member": "acac", "note": "Its own record lists a doubt. Its largest rise ends at a product far above its lowest. It lies at whichever site of one amorphous patch its own search chose, so a difference from another member can be that of their sites.", "r²SCAN+rVV10": -0.96, "HSE06-D3(BJ)": -0.94, "rev-vdW-DF2": -0.9, "RPBE": -0.65, "ωB97M-V": -0.92}], "agreement": {"margin": 0.03, "all methods but RPBE": {"on_each_member's_sign": {"agree": 3, "disagree": 0}, "on_each_pair's_order": {"agree": 3, "disagree": 0}}, "all methods": {"on_each_member's_sign": {"agree": 3, "disagree": 0}, "on_each_pair's_order": {"agree": 2, "disagree": 1}}, "HSE06-D3(BJ) against r²SCAN+rVV10": {"on_each_member's_sign": {"agree": 3, "disagree": 0}, "on_each_pair's_order": {"agree": 3, "disagree": 0}, "mean_difference": 0.0633, "mean_absolute_difference_as_percent_of_the_mean_size": 6.7, "mean_absolute_difference_in_changes_between_members_as_percent_of_their_mean_size": 23.3}, "rev-vdW-DF2 against r²SCAN+rVV10": {"on_each_member's_sign": {"agree": 3, "disagree": 0}, "on_each_pair's_order": {"agree": 3, "disagree": 0}, "mean_difference": 0.107, "mean_absolute_difference_as_percent_of_the_mean_size": 11.3, "mean_absolute_difference_in_changes_between_members_as_percent_of_their_mean_size": 27.9}, "ωB97M-V against r²SCAN+rVV10": {"on_each_member's_sign": {"agree": 2, "disagree": 0}, "on_each_pair's_order": {"agree": 1, "disagree": 0}, "mean_difference": 0.08, "mean_absolute_difference_as_percent_of_the_mean_size": 7.6, "mean_absolute_difference_in_changes_between_members_as_percent_of_their_mean_size": 42.1}, "RPBE against r²SCAN+rVV10": {"on_each_member's_sign": {"agree": 3, "disagree": 0}, "on_each_pair's_order": {"agree": 2, "disagree": 1}, "mean_difference": 0.47, "mean_absolute_difference_as_percent_of_the_mean_size": 49.8, "mean_absolute_difference_in_changes_between_members_as_percent_of_their_mean_size": 81.4}}}, {"quantity": "the reaction energy, in eV", "methods_and_checks": ["Plane-wave PAW DFT on slabs in the DFT code, with no zero-point terms. A learned potential proposed the structures, r²SCAN+rVV10 converged them, and any other method is a single point on those. This sort of step missed our check against measurements. Against 4 measured apparent activation energies, of silanes with silica's OH and of water with Al–CH₃, with zero-point terms added, r²SCAN+rVV10 was off by 0.27 eV on average (31% of their mean size), and too low in 2. On the same structures the error was 0.26 eV (30%) in HSE06-D3(BJ), 0.28 eV (33%) in rev-vdW-DF2, 0.48 eV (56%) in RPBE. Of 5 differences over 0.3 eV between those cases, r²SCAN+rVV10 had the right sign in 3, and was off by 0.45 eV (55%) on average. One reference was measured in supercritical CO₂, and one is our slope through two measured rates. No barrier of a metal precursor, or on a nitride, was checked. As a rough test of energies, one molecule's ligand exchanges in r²SCAN+rVV10 released this share of a whole cycle's measured heat, which includes the film's condensation: 72% for Al₂O₃. RPBE has no dispersion term, so can put a state that dispersion binds, as it does a large adsorbed molecule, far too high. The methods' agreement is therefore also counted without it."], "members": [{"member": "Cl", "note": "Its own record lists a doubt. Its path starts with a bond already parted, so its barrier may be only a later part's. It lies at whichever site of one amorphous patch its own search chose, so a difference from another member can be that of their sites.", "r²SCAN+rVV10": 0.57, "HSE06-D3(BJ)": 0.68, "rev-vdW-DF2": 0.51, "RPBE": 0.38, "ωB97M-V": 0.62}, {"member": "NMe₂", "note": "Its own record lists a doubt. It lies at whichever site of one amorphous patch its own search chose, so a difference from another member can be that of their sites.", "r²SCAN+rVV10": -0.31, "HSE06-D3(BJ)": -0.23, "rev-vdW-DF2": -0.26, "RPBE": -0.63}, {"member": "acac", "note": "Its own record lists a doubt. Its largest rise ends at a product far above its lowest. It lies at whichever site of one amorphous patch its own search chose, so a difference from another member can be that of their sites.", "r²SCAN+rVV10": 0.44, "HSE06-D3(BJ)": 0.38, "rev-vdW-DF2": 0.3, "RPBE": -0.72, "ωB97M-V": 0.59}], "agreement": {"margin": 0.03, "all methods but RPBE": {"on_each_member's_sign": {"agree": 3, "disagree": 0}, "on_each_pair's_order": {"agree": 2, "disagree": 0, "too_close_to_tell": 1}}, "all methods": {"on_each_member's_sign": {"agree": 2, "disagree": 1}, "on_each_pair's_order": {"agree": 1, "disagree": 1, "too_close_to_tell": 1}}, "HSE06-D3(BJ) against r²SCAN+rVV10": {"on_each_member's_sign": {"agree": 3, "disagree": 0}, "on_each_pair's_order": {"agree": 3, "disagree": 0}, "mean_difference": 0.0433, "mean_absolute_difference_as_percent_of_the_mean_size": 18.9, "mean_absolute_difference_in_changes_between_members_as_percent_of_their_mean_size": 19.3}, "rev-vdW-DF2 against r²SCAN+rVV10": {"on_each_member's_sign": {"agree": 3, "disagree": 0}, "on_each_pair's_order": {"agree": 3, "disagree": 0}, "mean_difference": -0.05, "mean_absolute_difference_as_percent_of_the_mean_size": 18.9, "mean_absolute_difference_in_changes_between_members_as_percent_of_their_mean_size": 21.6}, "ωB97M-V against r²SCAN+rVV10": {"on_each_member's_sign": {"agree": 2, "disagree": 0}, "on_each_pair's_order": {"agree": 0, "disagree": 0, "too_close_to_tell": 1}, "mean_difference": 0.1, "mean_absolute_difference_as_percent_of_the_mean_size": 19.8, "mean_absolute_difference_in_changes_between_members_as_percent_of_their_mean_size": 76.9}, "RPBE against r²SCAN+rVV10": {"on_each_member's_sign": {"agree": 2, "disagree": 1}, "on_each_pair's_order": {"agree": 2, "disagree": 1}, "mean_difference": -0.557, "mean_absolute_difference_as_percent_of_the_mean_size": 126.5, "mean_absolute_difference_in_changes_between_members_as_percent_of_their_mean_size": 110.2}}}]}